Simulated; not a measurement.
{"formula": "TiAu4", "space_group": "I4/m", "property": "surface energy and work function", "of": {"face": "(1 0 1)", "termination": "half a plane of Ti, with Au at 0.70 Å beneath it as cut"}, "method": {"name": "r²SCAN on a slab", "program": "dft", "known_error": "In our r²SCAN tests on four faces of Fe and Ni, work functions were 0.25 to 1.0 eV too low, and Fe's mean surface energy matched measurement; other magnets' are untested."}, "notes": ["The slab was started in the crystal's magnetic order, and no other was tried at the face.", "The surface stress is rough: in our test on one face of a metal, it went from 0.8 to 1.9 N/m with the mesh and the thickness.", "The moments are sizes, for each element's outermost atoms, however deep those lie. Each is within a sphere whose radius is about 0.4 of its atom's shortest bond, so a change in that bond at the face changes the value by that alone.", "The cut leaves half of one plane on each side, and a face that ends in a whole plane can have very different values.", "The cut breaks 28.1 Au–Au (2.81 to 3.01 Å) and 24.1 Ti–Au (2.85 to 2.90 Å) bonds per nm², for the two new faces together.", "The slab is bare and stoichiometric. A learned potential (PET-OMat) chose its cut and starting positions, from which r²SCAN relaxed it. A reconstruction may have been missed, and no other thickness was tried.", "The values leave out spin–orbit coupling."], "caution": "The crystal's structure or ground state is in some doubt; see the notes after the results.", "structure": {"cell": {"a": 6.511, "c": 4.008}, "sites": [["Ti", "2a", 0, 0, 0], ["Au", "8h", 0.2061, 0.3949, 0]], "relaxed_in": "r²SCAN", "starting_structure": "a calculated one from the Materials Project", "slab": {"atoms": 40, "thickness_A": 13.7, "surface_cell": {"a": 6.51, "b": 7.65, "gamma": 90.0}}}, "values": {"surface_energy_J_per_m2": 1.49, "work_function_eV": 3.91, "tensile_surface_stress_averaged_over_directions_N_per_m": 1.4, "outer_atoms_move_out_from_slab_middle_A": {"Ti": -0.43}, "moment_within_spheres_of_topmost_atoms_μB": {"Ti": 1.01}, "their_moment_within_spheres_in_the_crystal_μB": {"Ti": 0.57}}, "ground_state": {"method": "r²SCAN", "program": "dft", "energy_above_hull_meV_per_atom": 0, "magnetic_order": "antiferromagnetic"}, "notes_on_the_results": {"notes": ["Another cut of this face gives 1.48 J/m², as the mean of its two sides.", "Another cut of this face gives 1.46 J/m², as the mean of its two sides.", "The remaining notes are on the crystal's structure and ground state.", "Learned potentials relaxed some other structures of this formula and put them higher, and DFT didn't calculate them, so one may still be lower.", "Only some starts reach its moments, and DFT often gives such a metal moments that the real one lacks, so this one's may not be real."]}, "run_times": {"this_property": ["The learned potential PET-OMat, first guess at the structure, which DFT may not use (10 atoms): 7 s on 4 vCPUs (AMD EPYC).", "The learned potential PET-OMat, screening and relaxations of candidate slabs, 3 runs (at most 96 atoms): from 39 s (1 face) to 1.8 min (15 faces) on 16 vCPUs, summing to 3.2 min.", "r²SCAN relaxation in a fixed cell, 6 runs (spin-polarised, cell with vacuum): from 5.8 min (30 atoms, 36 k-points, 4 steps) to 2.2 h (40 atoms, 30 k-points, 6 steps) on 16 vCPUs, summing to 6.7 h.", "r²SCAN single point, 4 runs (spin-polarised, cell with vacuum): from 7.9 min (50 atoms, 48 k-points) to 38 min (40 atoms, 72 k-points) on 32 vCPUs (AMD EPYC), summing to 83 min.", "r²SCAN single point, 4 runs (spin-polarised): from 72 s (10 atoms, 1,260 k-points) to 11 min (30 atoms, 84 k-points, cell with vacuum) on 16 vCPUs, summing to 18 min.", "Together these used 157 vCPU-hours.", "These runs were for 5 cuts of its faces together."]}}